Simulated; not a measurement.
{"formula": "Sn2Se3S", "space_group": "Pm", "property": "one free layer's structure and bands, and the energy to peel it off the crystal", "method": {"name": "r²SCAN+rVV10, with HSE06 for the gap that is marked so", "program": "dft", "known_error": "In our tests its exfoliation energies lay within the wide scatter of measurements for three crystals and 35% under the one measurement for a fourth, the gaps of 11 monolayers were on average a fifth narrower than tunnelling spectra give on a substrate (which itself narrows them), and the ionisation energies of three dichalcogenides were within 0.15 eV of the usual values on a substrate, so that with the narrow gaps their affinities came out 0.4 to 0.6 eV too large, while wide-gap BN's ionisation energy was 1.5 eV too small. Those tests were all without HSE06."}, "notes": ["X lies along the layer's a, and Y along its b.", "The layer is polar, so its ionisation energies and affinities are for its lower face and then its upper one, by the heights in its structure.", "The layer's other figures leave out spin–orbit coupling.", "The shortest contact between the crystal's layers is Se–Se.", "The layer was relaxed with about 14 Å of vacuum between its images, keeping its symmetry, and wasn't tested for distortions or unstable vibrations. Its cell is converged to about 0.3% by its stress, with any steps made between relaxations in fixed cells.", "The space group and the ground state are the bulk crystal's, as are the sizes of the errors in the later notes, though their warnings about the method hold for the layer too."], "caution": "Some of these results are doubtful; see the notes after them.", "values": {"exfoliation_energy_meV_per_Å2": 16.7, "exfoliation_energy_meV_per_atom": 69, "layer_band_gap_eV": 1.14, "layer_gap_is_direct": false, "layer_least_direct_gap_eV": 1.26, "layer_valence_top_at": "a point 0.5 of the way from Γ to Y", "layer_conduction_bottom_at": "S", "layer_band_gap_hse06_eV": 1.53, "layer_band_gap_with_spin_orbit_eV": 1.11, "layer_ionisation_energy_eV": [6.47, 6.35], "layer_electron_affinity_eV": [5.33, 5.21], "layer_step_in_vacuum_level_eV": 0.13, "layer_magnetic_order": "none", "layer_thickness_between_outermost_nuclei_Å": 3.19, "layer_strain_when_freed_percent": -0.2, "layer_spacing_in_the_crystal_Å": 6.18, "shortest_contact_between_layers_Å": 3.71}, "structure": {"free_layer": {"layer_group_in_its_standard_setting": "pm11", "cell": {"a": 3.777, "b": 6.536, "gamma": 90.0}, "columns": ["element", "x", "y", "height_Å"], "atoms": [["Sn", 0.0, 0.0833, 0.001], ["Sn", 0.5, 0.5871, 0.001], ["Se", 0.0, 0.4188, -1.593], ["Se", 0.5, 0.2524, 1.583], ["Se", 0.0, 0.7515, 1.593], ["S", 0.5, 0.9178, -1.428]], "relaxed_in": "r²SCAN+rVV10"}, "bulk_crystal": {"cell": {"a": 6.179, "b": 3.786, "c": 6.551, "beta": 89.97}, "sites": [["Sn", "1a", 0, 0, 0], ["Sn", "1b", 0.0035, 0.5, 0.4957], ["Se", "1a", 0.2595, 0, 0.3298], ["Se", "1a", 0.7449, 0, 0.6635], ["Se", "1b", 0.2568, 0.5, 0.8321], ["S", "1b", 0.7692, 0.5, 0.1662]], "relaxed_in": "r²SCAN+rVV10", "starting_structure": "a calculated one from the Open Quantum Materials Database"}}, "ground_state": {"method": "r²SCAN+rVV10", "program": "dft", "energy_above_hull_meV_per_atom": 6, "magnetic_order": "none"}, "notes_on_the_results": {"notes": ["Where the edges lie is less sure than the gap, since other valleys may come close.", "In HSE06, by the DFT code, at the same positions and without spin–orbit coupling or a dipole correction, the layer's gap is 1.53 eV, indirect by 0.13 eV. The crystal's gap in HSE06 is 1.36 eV.", "In the DFT code's r²SCAN+rVV10, with no dipole correction, the layer's gap is 1.11 eV with spin–orbit coupling and 1.14 eV without.", "The remaining notes are on the crystal's structure and ground state.", "At its size, the gap in r²SCAN+rVV10 is typically 20 to 40% too narrow, by our tests, and can be under half the real one."]}, "run_times": {"this_property": ["r²SCAN+rVV10 single point, 11 runs (6 atoms): from 9 s (16 k-points, cell with vacuum) to 33 s (240 k-points) on 4 vCPUs, summing to 4.0 min.", "r²SCAN+rVV10 single point (6 atoms, 240 k-points): 11 s on 16 vCPUs (AMD EPYC).", "r²SCAN+rVV10 relaxation in a fixed cell, 4 runs (6 atoms, 40 k-points, cell with vacuum): from 9 s (5 steps) to 10 s (4 steps) on 16 vCPUs (AMD EPYC), summing to 37 s.", "r²SCAN+rVV10 single point with band energies, 2 runs (6 atoms, 24 k-points, bands at 69 k-points, cell with vacuum): 10 to 11 s each on 16 vCPUs (AMD EPYC).", "r²SCAN+rVV10 single point with band energies, 2 runs (6 atoms, 24 k-points, bands at 43 k-points, cell with vacuum): 24 to 29 s each on 4 vCPUs.", "HSE06 single point with band energies (6 atoms, 32 k-points, bands at 5 k-points, cell with vacuum): 23 s on 32 vCPUs (AMD EPYC).", "HSE06 single point with band energies (6 atoms, 96 k-points, bands at 7 k-points): 27 s on 16 vCPUs (AMD EPYC).", "r²SCAN+rVV10+SOC single point with band energies (6 atoms, 16 k-points, bands at 12 k-points, cell with vacuum): 12 s on 16 vCPUs (AMD EPYC).", "Together these used 61 vCPU-minutes."]}}